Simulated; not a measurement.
{"formula": "TiNbO4(OH)", "space_group": "Pnma", "property": "effective masses", "method": {"name": "r²SCAN+rVV10 without spin–orbit coupling or phonons, as the bare bands' conductivity masses, averaged over each edge's carriers at 300 K", "program": "The DFT code and BoltzTraP2 26.3.1", "known_error": "We have no test on bands as narrow as its holes', whose masses depend strongly on the functional, and whose real carriers often hop as small polarons, while in our tests the electrons' masses of 12 semiconductors were 8% off HSE06's."}, "notes": ["The layers lie in the ab plane.", "A carrier's mass is the harmonic mean over directions.", "The distance to the next band is the least at one k-point, among the states within 0.1 eV of the edge.", "Values are capped at 50 mₑ. A heavier mass is only rough, and the interpolation's noise can make it far too light.", "Coordinates of k are in the reciprocal axes of the conventional cell.", "The remaining notes are on the crystal's structure and ground state.", "In a wide-gap oxide of Ti, V, Nb, Ta, Mo or W, the gap in r²SCAN+rVV10 is typically 0 to 15% below the measured edge of absorption, by our tests."], "values": {"electron_mass_mₑ": 2.0, "electron_masses_by_direction_mₑ": {"along b": 0.91, "along a": 2.3, "along c": "over 50"}, "electron_mass_within_layers_mₑ": 1.3, "electron_density_of_states_mass_mₑ": 4.2, "effective_density_of_conduction_states_at_300_K_per_cm3": 2.2e+20, "conduction_bottom_at": "Γ", "distance_to_the_next_conduction_band_eV": 0.0, "hole_mass_mₑ": 5.8, "hole_masses_by_direction_mₑ": {"along b": 3.3, "along a": 7.5, "along c": 13}, "hole_mass_within_layers_mₑ": 4.5, "hole_density_of_states_mass_mₑ": 11, "effective_density_of_valence_states_at_300_K_per_cm3": 8.9e+20, "valence_top_at": "near k = (0.33, 0.41, 0)", "distance_to_the_next_valence_band_eV": 0.0}, "structure": {"cell": {"a": 6.524, "b": 3.763, "c": 16.637}, "sites": [["Ti", "4c", 0.1802, 0.25, 0.0352], ["Nb", "4c", 0.206, 0.25, 0.3781], ["O", "4c", 0.0251, 0.25, 0.1335], ["O", "4c", 0.166, 0.25, 0.2752], ["O", "4c", 0.2681, 0.25, 0.9147], ["O", "4c", 0.3599, 0.25, 0.508], ["O", "4c", 0.425, 0.25, 0.0794], ["H", "4c", 0.0891, 0.25, 0.189]], "relaxed_in": "r²SCAN+rVV10", "starting_structure": "a calculated one from the Materials Project"}, "ground_state": {"method": "r²SCAN+rVV10", "program": "dft", "energy_above_hull_meV_per_atom": 47, "magnetic_order": "none"}, "notes_on_the_results": {"notes": ["Electrons, whose edge lies at Γ: 0.91 mₑ along b, 2.32 along a and 690 along c, with a harmonic mean of 1.96. Within the layers the mass runs from 0.91 mₑ along b to 2.32 along a, with a harmonic mean of 1.31. Their density-of-states mass, with all bands and valleys, is 4.25 mₑ. Two bands meet at the edge, to within 5 meV."]}, "run_times": {"this_property": ["r²SCAN+rVV10 single point with band energies, 6 runs (32 atoms, 24 k-points): from 7 s (bands at 6 k-points) to 55 s (bands at 320 k-points) on 16 vCPUs, summing to 2.8 min.", "r²SCAN+rVV10 single point with band energies (32 atoms, 24 k-points, bands at 2 k-points): 28 s on 4 vCPUs (Intel Xeon).", "BoltzTraP2, band interpolation and Boltzmann transport (32 atoms, 14 bands, 460 irreducible k-points): 13 s on 4 vCPUs (Intel Xeon).", "Together these used 47 vCPU-minutes."]}}